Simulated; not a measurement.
{"formula": "Ru6CuP4", "space_group": "P-6m2", "property": "Bader charges", "method": {"name": "r²SCAN, with Bader's analysis of the density", "program": "our DFT code", "known_error": "In our tests on over 100 crystals, our DFT code's and VASP's mean charges of an element differed by 0.01 e in the median, and by about 0.3 e at most, in perchlorates, where our DFT code's match a calculation with all the electrons."}, "notes": ["Sites are numbered by element in the order of the structure's list, and are given only where an element's atoms differ by 0.05 e or more.", "A Bader charge is not an oxidation state: in a salt it's usually smaller, and in an alloy it also counts how the atoms share the space.", "Our own script averages the atoms' charges, and gives any maximum of the density on a bond between two like atoms of a non-metal or metalloid to those atoms.", "Electrons between the atoms, as in an electride, count as an atom's unless the density has a maximum there."], "values": {"mean_charges_e": {"Ru": 0.09, "Cu": 0.43, "P": -0.24}, "charges_of_unlike_sites_e": {"Ru1": 0.16, "Ru2": 0.02, "P1": -0.28, "P2": -0.23}, "mean_basin_volumes_Å3": {"Ru": 13.9, "Cu": 12.2, "P": 12.7}}, "structure": {"cell": {"a": 7.024, "c": 3.43}, "sites": [["Ru", "3j", 0.5389, 0.4611, 0], ["Ru", "3k", 0.1921, 0.8079, 0.5], ["Cu", "1a", 0, 0, 0], ["P", "1c", "1/3", "2/3", 0], ["P", "3k", 0.8176, 0.1824, 0.5]], "relaxed_in": "r²SCAN", "starting_structure": "a calculated one from the Alexandria database"}, "ground_state": {"method": "r²SCAN", "program": "our DFT code", "energy_above_hull_meV_per_atom": 80, "magnetic_order": "none"}, "run_times": {"this_property": ["Our DFT code, r²SCAN single point with Bader charges (11 atoms, 686 k-points): 41 s on 4 vCPUs (AMD EPYC)."]}}